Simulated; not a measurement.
{"formula": "Zr2TiZn6", "space_group": "P6/mmm", "property": "orbital make-up of the electronic states", "method": {"name": "r²SCAN, with Löwdin's projections of the states", "program": "our DFT code", "known_error": "In our tests on 61 crystals, our DFT code and VASP agreed within 0.05 eV on a centre and 1 point on a share nine times in ten, but another choice of orbitals often changes a share by 10 to 60% of itself, and typically moves a centre by 0.1 eV, or by 0.3 for an early metal's d and 0.7 for a metal's p."}, "notes": ["Our DFT code projects the states on free atoms' orbitals, made orthogonal by Löwdin's method, and our own script averages over energy, so counts and shares are approximate.", "A shell's centre is the mean energy of the middle 80% of its filled states, over all its element's atoms, and its marks are the means around their 10% and 90% points. Its count includes its share of the bonds, so a formally empty shell has one too.", "In our tests against measurement (in arXiv:1505.05245 and arXiv:2007.11150), r²SCAN put the d states of Zn and Cd 1.6 to 3.2 eV too high.", "Energies are from the Fermi level, and states are counted down to −17 eV. A shell may have gaps between its marks, so its centre is a mean and needn't be a level. Weight in a distant band can pull a mark far out, and the centre too.", "Densities of states are of both spins, and are converged to about 5%, except beside narrow peaks and in dips. Those at the Fermi level are averaged over about 0.1 eV, so beside a steep edge they take in its tail.", "The rest of the states lies in shells that aren't named, such as most elements' outer s, or in no orbital, as between the atoms. Most metals' empty p shells aren't projected on, so their neighbours' counts and shares take in part of that weight.", "The remaining notes are on the crystal's structure and ground state.", "r²SCAN can give a metal moments that are too large, or that the real one lacks, and can choose the wrong order."], "structure": {"cell": {"a": 7.414, "c": 3.096}, "sites": [["Zr", "2c", "1/3", "2/3", 0], ["Ti", "1a", 0, 0, 0], ["Zn", "6k", 0.3292, 0, 0.5]], "relaxed_in": "r²SCAN", "starting_structure": "a calculated one from the Alexandria database"}, "values": {"filled_shells": {"Zr 4d": {"electrons_per_atom": 3.6, "centre_eV": -1.78, "lower_mark_eV": -5.6, "upper_mark_eV": -0.2}, "Ti 3d": {"electrons_per_atom": 3.2, "centre_eV": -1.29, "lower_mark_eV": -4.4, "upper_mark_eV": -0.2}, "Zn 3d": {"electrons_per_atom": 9.9, "centre_eV": -7.26, "lower_mark_eV": -7.8, "upper_mark_eV": -6.7}}, "states_at_the_fermi_level_per_eV_per_atom": 0.68, "mean_states_per_eV_per_atom_in_ranges_from_the_fermi_level": {"−1.5 to 0 eV": 0.71, "−0.3 to 0 eV": 0.77, "0 to 0.3 eV": 0.57, "0 to 1.5 eV": 0.56}, "shares_at_the_fermi_level_percent": {"Zr 4d": 52, "Ti 3d": 24, "Zn 3d": 2, "the rest": 22}, "states_at_the_fermi_level_per_eV_per_atom_of_its_element": {"Zr 4d": 1.6, "Ti 3d": 1.47, "Zn 3d": 0.022}}, "ground_state": {"method": "r²SCAN", "program": "our DFT code", "energy_above_hull_meV_per_atom": 61, "magnetic_order": "antiferromagnetic"}, "notes_on_the_results": {"notes": ["Within 1.5 eV of the Fermi level the density of states, per eV and atom and averaged over about 0.1 eV, is highest (0.84) at +1.45 eV. Within 1.5 eV of the Fermi level it is lowest (0.34) at +0.80 eV."]}, "run_times": {"this_property": ["Our DFT code, r²SCAN single point with density of states (18 atoms, 165 k-points, 945-point k-mesh for the density of states, spin-polarised): 1.9 min on 16 vCPUs (AMD EPYC)."]}}